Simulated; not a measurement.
{"formula": "Ca2PbI6", "space_group": "R-3m", "property": "effective masses", "method": {"name": "r²SCAN+rVV10 without spin–orbit coupling or phonons, as the bare bands' conductivity masses, averaged over each edge's carriers at 300 K", "program": "The DFT code and BoltzTraP2 26.3.1", "known_error": "Without spin–orbit coupling, masses in compounds of Tl, Pb, Bi, Po or At can be far off, and in our tests on two lead chalcogenides were about four times the measured ones or more."}, "notes": ["A carrier's mass is the harmonic mean over directions.", "The distance to the next band is the least at one k-point, among the states within 0.1 eV of the edge.", "Spin–orbit coupling on its heavy atoms can change the masses markedly.", "Values are capped at 50 mₑ. A heavier mass is only rough, and the interpolation's noise can make it far too light.", "Coordinates of k are in the reciprocal axes of the conventional cell.", "The remaining notes are on the crystal's structure and ground state.", "Without spin–orbit coupling, the gap in r²SCAN+rVV10 of a halide of Tl or Pb is typically about 10% too narrow.", "With spin–orbit coupling a gap in r²SCAN+rVV10 is usually too narrow, so it needn't be nearer the real one than the gap without."], "values": {"electron_mass_mₑ": 0.44, "electron_masses_by_direction_mₑ": {"in the ab plane": 0.29, "along c": "over 50"}, "electron_density_of_states_mass_mₑ": 0.64, "effective_density_of_conduction_states_at_300_K_per_cm3": 1.3e+19, "conduction_bottom_at": "zone-boundary point k = (0, 0, 1.5)", "distance_to_the_next_conduction_band_eV": 0.7, "hole_mass_mₑ": 2.8, "hole_masses_by_direction_mₑ": {"in the ab plane": 2.2, "along c": 5.5}, "hole_density_of_states_mass_mₑ": 5.6, "effective_density_of_valence_states_at_300_K_per_cm3": 3.3e+20, "valence_top_at": "near k = (0.07, 0.07, 1.5)", "distance_to_the_next_valence_band_eV": 0.29}, "structure": {"cell": {"a": 4.496, "c": 63.198}, "sites": [["Ca", "6c", 0, 0, 0.4451], ["Pb", "3a", 0, 0, 0], ["I", "6c", 0, 0, 0.0839], ["I", "6c", 0, 0, 0.1937], ["I", "6c", 0, 0, 0.303]], "relaxed_in": "r²SCAN+rVV10", "starting_structure": "a calculated one, made by putting other elements into a structure from the Materials Project or the Crystallography Open Database and relaxing it with the learned potential PET-OMat"}, "ground_state": {"method": "r²SCAN+rVV10", "program": "dft", "energy_above_hull_meV_per_atom": 1, "magnetic_order": "none"}, "notes_on_the_results": {"notes": ["Electrons, whose edge lies at the zone-boundary point k = (0, 0, 1.5): 0.29 mₑ in the ab plane and 78 along c, with a harmonic mean of 0.44. Their density-of-states mass, with all bands and valleys, is 0.64 mₑ. At the edge's own wavevector, the next band lies 0.83 eV higher. Among the states within 0.1 eV of the edge, that vertical distance falls to about 0.70 eV."]}, "run_times": {"this_property": ["r²SCAN+rVV10 single point with band energies, 3 runs (9 atoms, 25 k-points): from 15 s (bands at 24 k-points) to 36 s (bands at 41 k-points) on 4 vCPUs (Intel Xeon), summing to 67 s.", "r²SCAN+rVV10 single point with band energies, 4 runs (9 atoms, 25 k-points): from 20 s (bands at 151 k-points) to 46 s (bands at 257 k-points) on 16 vCPUs (Intel Xeon), summing to 2.0 min.", "BoltzTraP2, band interpolation and Boltzmann transport (9 atoms, 3 bands, 445 irreducible k-points): 15 s on 4 vCPUs (AMD EPYC).", "Together these used 37 vCPU-minutes."]}}